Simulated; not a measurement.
{"formula": "AgAlS2", "space_group": "I-42d", "property": "point defect", "of": {"defect": "Si on Al's site"}, "method": {"name": "r²SCAN supercell at one k-point, searched from several starting structures in PBEsol, corrected for its size, and set against HSE06's band edges", "program": "VASP 6.6.1, with our DFT code for the band edges and the permittivity, and pydefect 0.10.1 for the correction", "known_error": "Twenty donors' levels were 0.15 eV from measured ones on average, but the seven deeper than 0.1 eV were 0.4 off and the worst 1.4; formation energies were 0.5 eV off for Schottky and Frenkel pairs, nearly all in halides, and a like calculation of neutral oxygen vacancies was 0.8 eV off."}, "notes": ["Charges from +1 to −1 were calculated, in a supercell of 48 atoms whose images lie 10.4 Å apart. There, at one mean-value k-point, away from Γ, VASP relaxed nine defect structures with PBEsol, and then, with r²SCAN, the best at each charge that the defect held. A relaxation stops, often at its first step in the second functional, once it is predicted to gain under 4 meV more in the first or 8 meV in the second, and that gain is counted. One that runs out of steps may have up to 50 meV left. The size correction (after Kumagai and Oba) uses a static permittivity of 7.5 to 7.7 by axis.", "The remaining notes are on the crystal's structure and ground state.", "r²SCAN puts Cu's and Ag's filled d levels too high, so such a compound's gap is typically 0.6 to 1.1 eV too narrow, and can close."], "caution": "Some of these results are doubtful; see the notes after them.", "values": {"host_band_gap_eV": 3.15, "stable_charges": null, "transition_levels": [{"charges": "+1/0", "above_valence_band_eV": null, "below_conduction_band_eV": null}, {"charges": "0/-1", "above_valence_band_eV": null, "below_conduction_band_eV": null}], "formation_energy_with_fermi_level_at_valence_band_top_eV": {"+1": -0.99, "0": null, "-1": 4.58}, "formation_energy_with_fermi_level_in_mid_gap_eV": 0.58, "growth_for_these_energies": {"favours_the_defect": "most", "chemical_potentials_from_elements_at_0_K_eV": {"Si": -0.11, "Al": -1.49}, "in_equilibrium_with": ["elemental Ag", "solid SiS₂ from the Materials Project"]}, "unpaired_electrons": {"+1": 0, "0": 1, "-1": 0}}, "structure": {"cell": {"a": 5.732, "c": 10.34}, "sites": [["Ag", "4a", 0, 0, 0], ["Al", "4b", 0, 0, 0.5], ["S", "8d", 0.2953, 0.25, 0.125]], "relaxed_in": "r²SCAN", "starting_structure": "a measured one from the Crystallography Open Database"}, "ground_state": {"method": "r²SCAN", "program": "our DFT code", "energy_above_hull_meV_per_atom": 0, "magnetic_order": "none"}, "notes_on_the_results": {"notes": ["Aligned by the mean electrostatic potential, HSE06's valence-band top lies 0.56 eV below r²SCAN's, and its conduction-band bottom 0.11 eV above r²SCAN's, whose gap is 2.48 eV with the supercell's settings. Unless it is said below, a deep level stays put while those edges move, so its depth changes by that edge's shift.", "The charges' crossing (+1/−1) lies 2.79 eV above the valence-band top.", "At a charge of +1, it has 4 S at 2.15 Å, where Al had 4 S at 2.26 Å. At a charge of −1, it has 3 S at 2.27 Å and 1 Ag at 2.64 Å, where Al had 4 S at 2.26 Å, and lies 1.5 Å off the site. At a charge of 0 the defect has the localised electron. 30% of its orbital is on one Si, with 41% in all on three S nearby. The Si's 4 bonds to S, of 2.15 Å, lengthen by between 0.10 and 0.15 Å.", "The following capture's numbers are only for information, and aren't settled, since the energy of one of its two charges isn't. At a charge of 0 the defect can capture a hole from the valence-band top, which frees 2.75 eV. The atoms then move, by 3.6 amu^½ Å in mass-weighted distance, and give 0.77 eV to phonons, so the emission peaks at 1.98 eV. Of that relaxation, 0.12 eV is the correction for the cell's size, mostly for the ions' polarisation beyond it. The motion and its forces are only those within the cell. By the forces that set off that motion, the phonons' mean energy is 37 meV, and so the Huang–Rhys factor is 21. That makes the band 0.40 eV wide at half its height in the cold, and 0.51 eV at 300 K. The two states' parabolas cross 1.3 eV up, which is the classical barrier to capture without light. Any error in HSE06's gap passes into these energies.", "At a charge of 0 the electron is loosely trapped. In our tests such ones came out up to 1.1 eV deeper than in HSE06, so that charge's energy and levels aren't settled.", "These numbers aren't settled, and are only for information. The charges that came out stable are +1, 0 and −1. With the Fermi level at the valence-band top, the formation energy came out at 1.75 eV at a charge of 0. A localised carrier's energy is from an orbital of the distorted cell without it, and moves with its band edge from r²SCAN to HSE06. Counted from the valence-band top, the runs put the level (+1/0) at 2.75 eV and the level (0/−1) at 2.83 eV.", "With the Fermi level less than 0.99 eV above the valence-band top its energy is below zero, so it would form until it had pushed the Fermi level back.", "Only the nearest neighbours are listed, so longer bonds may be left out. HSE06 often makes so wide a gap too narrow, by a few tenths of an eV or, in the widest, by over 2 eV, so levels may lie further from one edge or both than is given, and one just inside the true gap may be missed. The edges' error also passes into the formation energies of charged states, and of those with a shallow or localised carrier."]}, "run_times": {"this_property": ["Our DFT code, r²SCAN single point (8 atoms, 75 k-points): 3 s on 4 vCPUs (AMD EPYC).", "Our DFT code, HSE06 single point with band energies (8 atoms, 75 k-points, bands at 2 k-points): 19 s on 16 vCPUs (AMD EPYC).", "Our DFT code, r²SCAN single point with band energies (8 atoms, 5×5×5 k-mesh, bands at 4 k-points): 4 s on 4 vCPUs (AMD EPYC).", "Our DFT code, r²SCAN DFPT Γ-point phonons, permittivity and Born charges with their ground state (8 atoms, 5×5×5 k-mesh, 5×5×5 k-mesh for the density and further k-points of its own for the field's response): 40 s on 16 vCPUs (Intel Xeon).", "pydefect, finite-size charge corrections, 14 runs: 2 to 3 s each on 4 vCPUs (AMD EPYC), summing to 30 s.", "Its runs, timed or not, include those on the perfect crystal, and any on an element, but not those behind its hull of competing phases."]}}